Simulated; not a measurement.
{"material": "amorphous Ta₅₉Lu₂₂Si₁₉ oxide", "nominal_atomic_percent": {"Lu": 6.91, "O": 68.6, "Si": 5.97, "Ta": 18.52}, "how_its_cells_were_made": "The learned potential PET-MAD-S 1.6 cooled 6 melts of about 102 atoms (starting temperature 4200 to 4500 K) at 91 to 99 K/ps, with its pressure corrected to DFT's, to 45% of their starting temperature, and then to 300 K in a few ps. VASP, in r²SCAN+rVV10 without spin, then relaxed each glass's atoms and volume at 0 K. Springs kept the hot anions from pairing. So fast a quench leaves more disorder than a real glass has, and the composition may really crystallise or unmix.", "cell": "Number 3 of 5. One cell's values scatter about the glass's.", "atoms_in_the_cell": {"Lu": 7, "O": 70, "Si": 6, "Ta": 19}, "structure": {"method": "A learned potential's quench, last relaxed in r²SCAN+rVV10 by our DFT code.", "cubic_cell_side_angstrom": 11.253, "positions_angstrom": {"Lu": [[9.19, 11.08, 1.89], [4.36, 7.87, 0.15], [9.05, 0.91, 9.85], [1.11, 1.96, 10.73], [10.3, 2.58, 7.32], [9.14, 5.18, 10.31], [5.89, 10.76, 7.86]], "O": [[0.59, 2.27, 1.59], [8.57, 1.25, 7.69], [9.09, 7.71, 3.02], [3.81, 8.13, 4.59], [0.57, 8.76, 0.45], [4.96, 10.53, 3.23], [10.54, 4.54, 6.35], [5.82, 8.34, 1.84], [7.66, 0.63, 0.33], [10.68, 2.23, 9.42], [7.5, 10.94, 6.21], [9.19, 2.03, 2.46], [1.69, 6.09, 8.01], [10.18, 9.57, 5.41], [7.95, 9.46, 1.01], [0.75, 2.9, 4.97], [6.73, 6.39, 2.92], [1.95, 10.43, 5.89], [6.3, 8.56, 10.41], [4.73, 10.43, 0.66], [2.12, 3.85, 10.67], [8.93, 4.17, 8.26], [6.4, 1.23, 4.59], [2.23, 5.39, 5.54], [2.37, 9.81, 2.08], [4.47, 1.79, 2.24], [4.27, 6.21, 7.15], [9.38, 8.58, 10.01], [11.2, 4.49, 3.23], [4.62, 4.09, 1.03], [3.62, 10.91, 8.08], [2.86, 1.62, 9.34], [10.47, 6.88, 7.52], [1.34, 10.95, 9.91], [5.44, 3.94, 3.52], [8.07, 6.57, 0.36], [10.92, 6.7, 4.93], [11.2, 0.81, 3.86], [8.01, 6.48, 8.67], [6.3, 8.55, 4.81], [5.36, 6.19, 4.93], [2.75, 0.71, 0.53], [10.28, 11.08, 11.25], [0.7, 8.32, 9.02], [6.09, 8.5, 7.66], [3.06, 3.95, 7.56], [4.76, 10.25, 5.99], [5.6, 1.62, 7.32], [7.52, 10.46, 9.37], [2.52, 0.75, 3.75], [8.67, 8.99, 7.46], [10.19, 10.66, 8.62], [8.08, 5.99, 5.61], [5.29, 0.2, 9.83], [9.0, 2.31, 5.41], [6.77, 2.78, 1.59], [3.29, 8.5, 7.09], [11.01, 5.91, 9.87], [4.08, 6.15, 10.28], [2.68, 1.68, 6.46], [3.75, 6.83, 2.02], [3.23, 9.15, 10.22], [10.84, 9.8, 2.62], [4.83, 3.37, 9.32], [8.98, 3.78, 0.58], [11.02, 0.66, 6.49], [6.74, 3.74, 5.92], [8.17, 4.26, 3.23], [7.91, 10.4, 3.46], [0.9, 7.85, 3.05]], "Si": [[5.3, 3.14, 2.14], [3.27, 10.06, 6.72], [0.39, 6.78, 8.68], [0.95, 9.08, 1.98], [2.85, 5.48, 7.08], [8.25, 3.3, 1.91]], "Ta": [[4.91, 7.82, 6.28], [3.86, 2.27, 7.92], [0.49, 4.96, 4.96], [9.06, 5.71, 7.17], [6.39, 10.45, 4.46], [3.38, 10.96, 10.22], [9.43, 10.63, 6.87], [3.87, 4.36, 10.58], [10.97, 2.51, 3.13], [3.53, 0.14, 2.29], [6.8, 4.96, 4.44], [4.92, 7.35, 3.3], [6.52, 10.46, 11.13], [10.53, 8.31, 4.03], [1.36, 0.91, 5.31], [7.67, 7.66, 1.74], [11.21, 9.68, 10.12], [7.32, 1.92, 6.04], [7.82, 8.37, 9.06]]}}, "density": {"method": "The volume that VASP's r²SCAN+rVV10 gave after the learned potential's quench.", "known_error": "It was 4% from the measured density (root mean square) in 45 oxide glasses and dense films.", "g_per_cm3": 6.94}, "thermal_conductivity": {"method": "Calculated by the harmonic theory of Allen and Feldman, in r²SCAN+rVV10 without spin, by our plane-wave PAW DFT code. That relaxed the cell's atoms again at its volume, to 0.003 eV/Å, and found its force constants by perturbation theory, at 500 eV and Γ. They were interpolated to 4×4×4 wavevectors, with the long-ranged forces of the Born charges. A mode's diffusivity sums its couplings to the others by the heat flux, and we gave that sum's delta function a Gaussian's standard deviation of 1.1 meV, which is four spacings of the lower half of the modes. The modes have Bose–Einstein statistics, and the structure is frozen at every temperature. Anharmonicity, the long free paths of sound waves, any electrons' heat and a film's interfaces are left out.", "known_error": "It usually reads low, and it failed its check on films. For about 55 bulk oxide glasses at room temperature, it gave a median 0.8 of the measured value, and 0.65 to 1.1 for eight in ten. About a quarter of those were measured as diffusivities, which we multiplied by our own heat capacities. For 19 oxide and nitride films the median was 0.8 too, but that range was 0.5 to 1.6, and it predicted the changes between one laboratory's films no better than assuming none. In–Zn and In–Ga–Zn oxides read 0.45 to 0.75, and no oxide of Hf or Zr could be checked. Other temperatures are nearly unchecked, and the cold values can be much lower still, as Si₃N₄'s was at 100 K.", "at_300_k_w_per_m_k": 0.602, "along_x_y_and_z_at_300_k_w_per_m_k": [0.59, 0.572, 0.645], "by_temperature_w_per_m_k": {"100 K": 0.327, "150 K": 0.43, "200 K": 0.504, "250 K": 0.56, "300 K": 0.602, "400 K": 0.659, "500 K": 0.693, "600 K": 0.715}}, "dielectric_response": {"method": "Perturbation theory in r²SCAN+rVV10 by our DFT code, on a shifted 2×2×2 mesh, with the ions' part from the harmonic modes at Γ. One soft mode can dominate that part in a cell.", "known_error": "These weren't themselves checked against measurements. In 356 oxide cells both constants were a median 2% above those of a method in VASP, whose static constant erred by about 25% against measured oxides. That one was 1.6 to 1.8 times too high for five of nine films with much La or Zr, and only 0.4 to 0.6 of the four highest measured constants, those of Nb₂O₅, SrTa₂O₆, LaLuO₃ and a bismuth borate.", "electronic_dielectric_constant": 3.73, "static_dielectric_constant": 13.7, "mean_born_charges_e": {"Lu": 3.77, "O": -2.25, "Si": 3.78, "Ta": 5.72}}, "notes_on_the_results": {"remarks": ["One melt gave no relaxation. The relaxation stalled."]}, "run_times": ["r²SCAN+rVV10 relaxation, perturbation theory with a field and Allen–Feldman sums in our DFT code (102 atoms): 733 s on 16 vCPUs (AMD EPYC)."]}